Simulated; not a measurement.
{"formula": "CsAgIn2Cl8", "space_group": "R-3", "property": "band gap", "method": {"name": "HSE06, without phonons or spin–orbit coupling, but for the values that name the coupling", "program": "dft", "known_error": "In our tests on 80 compounds of Cu or Ag, HSE06 missed the measured gap by 0.35 eV on average, and was usually too narrow."}, "notes": ["Coordinates of k are in the reciprocal axes of the conventional cell."], "structure": {"cell": {"a": 6.581, "c": 27.457}, "sites": [["Cs", "3a", 0, 0, 0], ["Ag", "3b", 0, 0, 0.5], ["In", "6c", 0, 0, 0.2466], ["Cl", "6c", 0, 0, 0.3333], ["Cl", "18f", 0.0035, 0.3133, 0.1107]], "relaxed_in": "r²SCAN+rVV10", "starting_structure": "a calculated one from the Alexandria database"}, "values": {"band_gap_eV": 3.88, "gap_type": "indirect, but nearly direct", "valence_top_at": "zone-boundary point k = (0, 0, 1.5)", "conduction_bottom_at": "Γ", "least_direct_gap_eV": 3.9, "least_direct_gap_at": "Γ", "band_gap_with_spin_orbit_eV": 3.84}, "ground_state": {"method": "r²SCAN+rVV10", "program": "dft", "energy_above_hull_meV_per_atom": 54, "band_gap_eV": 2.8, "magnetic_order": "none"}, "notes_on_the_results": {"notes": ["The gap with spin–orbit coupling is HSE06's, less the 0.04 eV that the coupling takes from the gap in r²SCAN on this structure."]}, "run_times": {"this_property": ["HSE06 single point with band energies (12 atoms, 32 k-points, bands at 1 k-point): 33 s on 16 vCPUs (Intel Xeon).", "r²SCAN single point, 2 runs (12 atoms): 16 s (32 k-points) and 43 s (196 k-points) on 4 vCPUs (Intel Xeon).", "r²SCAN single point with band energies (12 atoms, 32 k-points, bands at 50 k-points): 10 s on 16 vCPUs (Intel Xeon).", "r²SCAN single point with band energies (12 atoms, 32 k-points, bands at 28 k-points): 30 s on 4 vCPUs (Intel Xeon).", "r²SCAN+SOC single point with band energies (12 atoms, 32 k-points, with a search for the band edges over many further k-points): 12 s on 16 vCPUs (Intel Xeon).", "Together these used 21 vCPU-minutes.", "Of these, the runs added for a study of the band edges with spin–orbit coupling (methods run: r²SCAN, r²SCAN+SOC) used 12 vCPU-minutes.", "A calculation may also rest on runs that weren't added for it."]}}